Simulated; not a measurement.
{"formula": "NaIn5S8", "space_group": "F-43m", "property": "relaxed structure and formation energy", "method": {"name": "r²SCAN", "program": "dft", "known_error": "On compounds other than oxides and halides in our tests, it missed measured formation enthalpies by 0.06 eV per atom and volumes by 1.6% on average. Its competing phases and elements may have used any of our builds. Put on one zero, their energies agreed within 0.13 meV per atom in nine of ten, but about one magnetic run in fifty ended in another state."}, "notes": ["A learned potential took the relaxation's first steps, and DFT finished it. No distortion of lower symmetry was looked for, except any that an order of spins or orbitals brings, so the crystal may be unstable against one.", "The hull is built from a list of measured and predicted phases of these elements, in the same method. Most of those were relaxed by a learned potential and then loosely by DFT, which in a few left the potential's cell as it was.", "A label such as In1 counts that element's sites, in the structure's order.", "The formation energy is relative to bcc Na, tetragonal In and orthorhombic S₈."], "caution": "Some of these results are doubtful; see the notes after them.", "values": {"formation_energy_eV_per_atom": -0.843, "energy_above_hull_meV_per_atom": 21, "cohesive_energy_eV_per_atom": 3.46, "band_gap_eV": 0.92, "gap_is_direct": false, "least_direct_gap_eV": 0.96, "density_g_per_cm3": 4.3, "volume_Å3_per_atom": 23.54, "magnetic_order": "none", "dimensions_of_bonding": 3, "is_polar": false, "nearest_neighbours_Å": {"In–S": 2.54, "Na–S": 2.56}, "neighbours": {"Na": "4 S at 2.56 Å [NaS₄ tetrahedron]", "In1": "4 S at 2.54 Å [InS₄ tetrahedron]", "In2": "6 S (3 at 2.56 and 3 at 2.72 Å) [InS₆ octahedron, angles 83 to 94°]", "S1": "4 In (1 at 2.54 and 3 at 2.72 Å)", "S2": "1 Na at 2.56 Å and 3 In at 2.56 Å"}, "shortest_distances_of_other_pairs_Å": {"In–In": 3.68}, "lowest_mixture_of_other_formulas": [{"formula": "In2S3", "space_group": "I4_1/amd", "share_of_atoms": 0.714, "formation_energy_eV_per_atom": -0.767, "structure_is_from": "the Materials Project"}, {"formula": "NaInS2", "space_group": "R-3m", "share_of_atoms": 0.286, "formation_energy_eV_per_atom": -1.107, "structure_is_from": "the Materials Project"}], "energy_above_that_mixture_meV_per_atom": 21}, "measured": ["Measured on NaIn5S8 (alloy, Fd-3m): band gap 2.4 eV (optical gap).", "Measured on NaIn5S8 (phase not stated): band gap 2.4 eV."], "structure": {"cell": {"a": 10.965}, "sites": [["Na", "4a", 0, 0, 0], ["In", "4c", 0.25, 0.25, 0.25], ["In", "16e", 0.6314, 0.6314, 0.6314], ["S", "16e", 0.384, 0.384, 0.384], ["S", "16e", 0.8652, 0.8652, 0.8652]], "relaxed_in": "r²SCAN", "before_relaxation": {"source": "a calculated one from the Alexandria database", "space_group": "F-43m", "cell": {"a": 11.064}, "sites": [["Na", "4a", 0, 0, 0], ["In", "4c", 0.25, 0.25, 0.25], ["In", "16e", 0.6317, 0.6317, 0.6317], ["S", "16e", 0.3843, 0.3843, 0.3843], ["S", "16e", 0.8651, 0.8651, 0.8651]]}}, "notes_on_the_results": {"notes": ["Through its 4 S, Na shares corners with 12 In. Through its 4 S, In1 shares corners with 12 In (In–S–In 120°). Through its 6 S, In2 shares edges with 6 In, and corners with 3 Na and 3 In (In–S–In 120°).", "Learned potentials relaxed some other structures of this formula and put them higher, and DFT didn't calculate them, so one may still be lower. The nearest is in space group C2/m, and is estimated to lie about 10 meV per atom higher.", "The relaxed crystal is itself among the listed phases, one from Alexandria.", "No moments survive from a start with parallel spins.", "The band gap is indirect, from a point near k = (0.62, 0.62, 0.05) to Γ. The least direct gap lies at Γ. Here k is in the reciprocal axes of the conventional cell.", "At its size, the gap in r²SCAN is typically 20 to 40% too narrow, by our tests, and can be under half the real one."]}, "run_times": {"relaxation_and_ground_state": ["The learned potential PET-MAD, first guess at the structure, which DFT may not use (14 atoms): 15 s on 4 vCPUs (Intel Xeon).", "r²SCAN single point, 2 runs (14 atoms): 10 s (3×3×3 k-mesh, spin-polarised) and 10 s (5×5×5 k-mesh) on 4 vCPUs (AMD EPYC).", "r²SCAN relaxation (14 atoms, 4×4×4 k-mesh, 5 steps): 17 s on 4 vCPUs (AMD EPYC).", "r²SCAN single point with band energies, 2 runs (14 atoms, 4×4×4 k-mesh): 10 s (bands at 9 k-points) and 17 s (bands at 33 k-points) on 4 vCPUs (AMD EPYC).", "Together these used 5.3 vCPU-minutes."]}}